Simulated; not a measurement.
{"formula": "TlBF4", "space_group": "Pnma", "property": "electric field gradients and quadrupole couplings", "method": {"name": "r²SCAN", "program": "dft", "known_error": "In our tests on 74 crystals, 83 quadrupole couplings of various elements lay typically 10% from the measured ones, and within 25% four times in five, though small ones can be far off."}, "notes": ["The gradients are for atoms at rest. Vzz is the tensor's principal value of largest size. A coupling is the size of eQVzz/h, for the isotope's tabulated quadrupole moment Q (Stone, IAEA, INDC(NDS)-0833, 2021). A site's number counts its element's sites in the structure's order.", "Spin–orbit coupling is left out, which can move the gradients at and beside Tl. In our tests it moved some heavy elements' by next to nothing, and Bi's in Bi₂Se₃ by over half.", "We haven't compared a gradient at Tl with measurement, so the known error doesn't cover it.", "The remaining notes are on the crystal's structure and ground state.", "Without spin–orbit coupling, the gap in r²SCAN of a halide of Tl or Pb is typically about 10% too narrow.", "With spin–orbit coupling a gap in r²SCAN is usually too narrow, so it needn't be nearer the real one than the gap without."], "values": {"sites": {"Tl": {"Vzz_1e21_V_per_m2": -2.51, "asymmetry": 0.23}, "B": {"Vzz_1e21_V_per_m2": -0.174, "asymmetry": 0.61, "Vzz_axis": "at 14° to its shortest bond (to F)", "isotope": "11B", "quadrupole_coupling_size_MHz": 0.171, "highest_NQR_line_MHz": 0.091}, "F1": {"Vzz_1e21_V_per_m2": 14.2, "asymmetry": 0.01}, "F2": {"Vzz_1e21_V_per_m2": 14.7, "asymmetry": 0.0}, "F3": {"Vzz_1e21_V_per_m2": 13.7, "asymmetry": 0.02}}}, "structure": {"cell": {"a": 9.136, "b": 5.56, "c": 7.265}, "sites": [["Tl", "4c", 0.1839, 0.25, 0.1653], ["B", "4c", 0.0655, 0.25, 0.6914], ["F", "4c", 0.1807, 0.25, 0.5641], ["F", "4c", 0.4305, 0.25, 0.8968], ["F", "8d", 0.0778, 0.0444, 0.8044]], "relaxed_in": "r²SCAN", "starting_structure": "a measured one from the Crystallography Open Database"}, "ground_state": {"method": "r²SCAN", "program": "dft", "energy_above_hull_meV_per_atom": 0, "magnetic_order": "none"}, "notes_on_the_results": {"notes": ["By Löwdin's projections, B's p orbital along the axis of Vzz holds 0.52 electrons, and the two across it 0.52 each on average. These counts move charge from anions to cations, so they compare only between sites with like neighbours, and to about 0.03 electron. In our tests an imbalance of under 0.2 electron followed the gradient poorly."]}, "run_times": {"this_property": ["r²SCAN single point with electric field gradients (24 atoms, 96 k-points): 15 s on 4 vCPUs (AMD EPYC).", "r²SCAN single point (24 atoms, 96 k-points): 28 s on 4 vCPUs (AMD EPYC).", "Together these used 2.9 vCPU-minutes."]}}